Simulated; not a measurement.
{"formula": "EuNi2As2", "space_group": "I4/mmm", "property": "band gap", "method": {"name": "HSE06, without phonons or spin–orbit coupling", "program": "dft", "known_error": "In our tests HSE06 closed several narrow gaps, of up to 0.3 eV, and an optical one of 0.75 eV. A zero can also be false where the real crystal has a lower symmetry."}, "notes": ["The run keeps the crystal's symmetry, so it could miss a gap that needs orbitals or charges to order.", "The remaining notes are on the crystal's structure and ground state.", "r²SCAN puts Eu's filled 4f levels too high, which narrows the gap of a compound of divalent Eu or closes it, and its volume can be 5% too small.", "r²SCAN can choose the wrong magnetic order in a metal."], "structure": {"cell": {"a": 4.08, "c": 10.107}, "sites": [["Eu", "2a", 0, 0, 0], ["Ni", "4d", 0, 0.5, 0.25], ["As", "4e", 0, 0, 0.3651]], "relaxed_in": "r²SCAN", "starting_structure": "a calculated one from the Materials Project"}, "values": {"band_gap_eV": 0.0}, "ground_state": {"method": "r²SCAN", "program": "dft", "energy_above_hull_meV_per_atom": 0, "band_gap_eV": 0.0, "magnetic_order": "antiferromagnetic"}, "run_times": {"this_property": ["HSE06 single point with band energies, 2 runs (10 atoms, 147 k-points, bands at 10 k-points, spin-polarised): 8.3 to 8.7 min each on 16 vCPUs.", "PBEsol+U single point, 2 runs (10 atoms, 16 k-points, spin-polarised): 6 to 7 s each on 4 vCPUs (AMD EPYC).", "PBEsol+U search for the lowest filling of the orbitals (10 atoms, 16 k-points, spin-polarised, light settings): 11 s on 4 vCPUs (AMD EPYC).", "Together these used 4.6 vCPU-hours."]}}